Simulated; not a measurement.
{"property": "segregation of a dopant, solute or vacancy to a planar fault", "host": "Ti", "host_structure": "hcp", "fault": "I2 stacking fault on (0 0 0 1)", "guest": "Ta on a site of Ti", "series": ["Guests on sites of Ti at the I2 stacking fault on (0 0 0 1) in hcp Ti"], "definition": "A segregation energy is that of the cell with the guest at a site, less that with it at the reference, 10.5 Å from the fault's middle. A negative one means that the fault binds the guest.", "method": "r²SCAN, with plane waves and PAW, in a fixed periodic cell of 120 sites, in which the faults lie 23 Å apart and the guest 10.2 Å from its images. The learned potential PET-MAD, which knows no charge, relaxed 15 starts, with the guest or its neighbours pushed off each site. r²SCAN relaxed every atom, from each ideal site, keeping each start's symmetry. The plane waves faded out smoothly about a cutoff of 360 eV, with Gaussian smearing of 0.2 eV, and energies are taken to zero width. It was relaxed on 3×3×1 k-points, and its energy is on 6×6×2. The DFT code's search for lower electronic states ran on each final structure, on the coarser mesh, and included magnetic ones. PBEsol and RPBE repeated the main sites as single points on r²SCAN's structures, at 330 and 330 eV. The structures were scaled by 0.989 for PBEsol and 1.011 for RPBE, which brings the pure host to that functional's own volume. There is no spin–orbit coupling, and no vibration or temperature. Neighbours are listed out to 3.51 Å, or to 1.22 times the nearest one's distance if that is more.", "known_errors": "No segregation energy has been checked directly. The changes that they imply in an intrinsic fault's energy missed their check against four measured alloys of Cu and Ag, with 5 to 10% of solute: all fell, as measured, but the median error was 75% (8 mJ/m²), and the three of Cu fell too far. Wider or longer cells, or denser k-meshes, moved the energies of ten substitutional solutes in nonmagnetic elemental metals by 0.005 eV (5%) on average, and at most by 0.02. Larger cells weren't tried in compounds. A search with three times the starts and no symmetry changed one of 13 cases drawn at random, none of them an interstitial, by over 0.01 eV. That was Ni in TiN, by 0.06, which can leave its site in several directions. A metal's expansion is an estimate, corrected by the finer mesh's stress and a guessed stiffness, and can differ by 0.05 Å from its relaxed structure's.", "segregation_energy_on_the_site_nearest_the_fault's_middle_eV": {"r2SCAN": -0.2, "PBEsol": -0.166, "RPBE": -0.162}, "agreement": "The methods agree on the sign. They span 0.038, or 22% of their mean size.", "sites": [{"height_ang": -1.17, "segregation_energy_eV": {"r2SCAN": -0.2, "PBEsol": -0.166, "RPBE": -0.162}, "r2SCAN": {"without_the_guest": {"stacking": "cubic", "neighbours_ang": "3 Ti at 2.888, 3 Ti at 2.895, 6 Ti at 2.936"}, "neighbours_ang": "6 Ti at 2.896, 6 Ti at 2.946", "move_off_the_site_ang": 0.01, "segregation_on_the_coarser_mesh_eV": -0.195}}, {"height_ang": -3.51, "segregation_energy_eV": {"r2SCAN": -0.06, "PBEsol": -0.053, "RPBE": -0.05}, "r2SCAN": {"without_the_guest": {"stacking": "hexagonal", "neighbours_ang": "3 Ti at 2.883, 3 Ti at 2.888, 6 Ti at 2.936"}, "neighbours_ang": "3 Ti at 2.900, 3 Ti at 2.907, 6 Ti at 2.928", "move_off_the_site_ang": 0.0, "segregation_on_the_coarser_mesh_eV": -0.058}}, {"height_ang": -5.84, "segregation_energy_eV": {"r2SCAN": -0.025}, "r2SCAN": {"without_the_guest": {"stacking": "hexagonal", "neighbours_ang": "3 Ti at 2.868, 3 Ti at 2.883, 6 Ti at 2.936"}, "neighbours_ang": "3 Ti at 2.883, 3 Ti at 2.895, 6 Ti at 2.934", "move_off_the_site_ang": 0.0, "segregation_on_the_coarser_mesh_eV": -0.025}}, {"height_ang": -8.16, "segregation_energy_eV": {"r2SCAN": -0.005}, "r2SCAN": {"without_the_guest": {"stacking": "hexagonal", "neighbours_ang": "3 Ti at 2.868, 3 Ti at 2.876, 6 Ti at 2.936"}, "neighbours_ang": "6 Ti at 2.886, 6 Ti at 2.935", "move_off_the_site_ang": 0.0, "segregation_on_the_coarser_mesh_eV": -0.006}}, {"height_ang": -10.48, "role": "the reference", "stands_at_eV": 0.0, "r2SCAN": {"without_the_guest": {"stacking": "hexagonal", "neighbours_ang": "3 Ti at 2.871, 3 Ti at 2.876, 6 Ti at 2.936"}, "neighbours_ang": "6 Ti at 2.887, 6 Ti at 2.934", "move_off_the_site_ang": 0.0}}], "change_in_the_fault's_energy_for_each_percent_of_those_sites_mJ_per_m2": {"about": "It's an estimate for dilute guests spread at random, with no segregation. One part sums the energies on the 6 atomic planes of Ti nearest the fault, and is uncertain by about 0.6, from the reference alone. The other is from the fault's own stress, as each per cent changes the lattice by +0.018%, taken as alike along all axes.", "r2SCAN": -12.1, "its_parts": {"from_the_sites": -12.2, "from_the_lattice": 0.1}}, "relaxation_volume_at_the_reference_from_the_cell's_pressure_r2SCAN_ang3": 1.0, "clean_fault_r2SCAN": {"energy_mJ_per_m2": 343, "expansion_along_the_normal_ang": 0.08, "volume_for_each_site_ang3": 17.38}, "perfect_crystal_r2SCAN": {"space_group": "P6_3/mmc (194)", "unstrained_cell_to_which_the_indices_refer": {"a_ang": 2.936, "b_ang": 2.936, "c_ang": 4.639, "alpha": 90.0, "beta": 90.0, "gamma": 120.0}, "bulk_modulus_at_fixed_shape_and_sites_GPa": 117}, "structures_r2SCAN": {"about": "The atoms are those nearest the guest, in Å from it, with z along the fault's normal.", "cell_ang": [[8.808, -5.085, 0.0], [0.0, 10.17, 0.0], [-1.468, -0.848, 23.278]], "at_a_height_of_-1.17_ang": ["Ta 0.000 0.000 0.000", "Ti 0.003 -1.699 2.343", "Ti -1.470 0.852 2.343", "Ti -1.460 -0.843 -2.355", "Ti 1.460 -0.843 -2.355", "Ti 0.000 1.686 -2.355", "Ti 1.475 0.852 2.344", "Ti 1.472 2.551 -0.012", "Ti 2.945 -0.001 -0.012", "Ti -1.474 -2.550 -0.012", "Ti 1.474 -2.550 -0.012", "Ti -2.946 -0.001 -0.012", "Ti -1.472 2.552 -0.012", "Ti -2.928 -1.690 2.336", "Ti 2.933 -1.690 2.336", "Ti 0.003 3.385 2.336", "Ti 2.940 1.697 -2.347", "Ti 0.000 -3.394 -2.346", "Ti -2.939 1.697 -2.346", "Ti 0.001 0.000 -4.689", "Ti -1.465 -0.846 4.677", "Ti 1.471 -0.846 4.677", "Ti 0.003 1.697 4.677", "Ti -1.464 -4.236 2.340", "Ti -4.400 0.850 2.340", "Ti 1.469 -4.236 2.340", "Ti -2.934 3.390 2.340", "Ti 2.940 -3.387 -2.348", "Ti 4.403 -0.852 -2.348", "Ti -1.463 4.239 -2.348"], "at_the_reference": ["Ta 0.000 0.000 0.000", "Ti -1.465 -0.846 -2.338", "Ti 1.465 -0.846 -2.338", "Ti 0.000 1.692 -2.338", "Ti 1.465 -0.846 2.341", "Ti 0.000 1.692 2.341", "Ti -1.466 -0.846 2.341", "Ti -1.474 -2.538 -0.001", "Ti 1.474 -2.537 -0.001", "Ti -2.934 -0.008 -0.001", "Ti -1.461 2.545 -0.001", "Ti 1.461 2.545 -0.001", "Ti 2.934 -0.008 -0.001", "Ti 2.939 1.697 -2.319", "Ti 0.000 -3.393 -2.319", "Ti -2.939 1.697 -2.319", "Ti 2.938 1.696 2.322", "Ti 0.000 -3.393 2.323", "Ti -2.939 1.696 2.323", "Ti -0.001 -0.001 4.655", "Ti 0.000 0.000 -4.660", "Ti 2.938 -3.390 -2.318", "Ti 4.405 -0.849 -2.318", "Ti -1.467 4.239 -2.318", "Ti 1.467 4.239 -2.318", "Ti 2.937 -3.391 2.322", "Ti -1.468 4.239 2.322", "Ti -4.405 -0.849 2.322", "Ti -2.938 -3.391 2.322", "Ti 4.400 2.540 -0.001"]}, "run_times": ["r²SCAN relaxation of the perfect crystal, in the DFT code (2 atoms): 17 s on 8 vCPUs (AMD EPYC).", "r²SCAN relaxation of a fault, with single points of it and of the perfect crystal, in the DFT code (10 atoms): 127 s on 16 vCPUs (AMD EPYC).", "a search of a guest's sites and forms on the learned potential PET-MAD (120 atoms): 39 s on 16 vCPUs (AMD EPYC).", "r²SCAN runs of the wide cell without a guest, in the DFT code, 2 runs (120 atoms): 84 to 194 s each on 16 vCPUs (AMD EPYC).", "r²SCAN relaxation and single point of a guest at one site, in the DFT code, 5 runs (120 atoms): 616 to 909 s each on 32 vCPUs (AMD EPYC, AMD EPYC 9755, Intel Xeon).", "PBEsol search for the perfect crystal's volume, in the DFT code (2 atoms): 5 s on 8 vCPUs (AMD EPYC).", "PBEsol single points on r²SCAN's structures, in the DFT code, 3 runs (120 atoms): 590 to 1,866 s each on 16 vCPUs (Intel Xeon).", "RPBE search for the perfect crystal's volume, in the DFT code (2 atoms): 7 s on 8 vCPUs (AMD EPYC).", "RPBE single points on r²SCAN's structures, in the DFT code, 3 runs (120 atoms): 530 to 1,640 s each on 16 vCPUs (Intel Xeon)."]}